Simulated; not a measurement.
{"capacitor": "A film of polar (Pca2₁) Hf₀.₅Zr₀.₅O₂ (111), 6 cation planes thick, at the polar bulk's lattice, between Cr(111) electrodes", "model": "It's a periodic stack at 0 K, which starts as one domain with abrupt, coherent interfaces, though the search may move their outermost anions. One slab of the electrode joins the film's top to the next image's bottom, which shorts the capacitor. The cell's area is 45.3 Å², each plane has 4 of the film's cations, and the electrodes are strained onto it. The alloy is one ordered arrangement, with the same composition in every layer, so its gap can differ from a random alloy's. Unless a change is named, the film starts stoichiometric, with each face ending in a whole plane of O, one for each outermost cation. Its polar axis is at about 55° to its normal. Polarisation is counted from the cubic fluorite's, with every O kept between its two planes of cations.", "method": "Plane-wave PAW DFT in VASP 6.6.1 at 520 eV, with 4 irreducible k-points, Gaussian smearing of 0.15 eV and no spin. For each face the learned potential PET-MAD proposed structures, from a basin-hopping search of the registry and the outermost atoms' places, at one orientation of the electrode. Where it found several low ones, they were ranked by three DFT steps each, in a film of 4 cation planes whose middle was held as in the bulk. The whole stack's atoms and its third cell vector were then relaxed in r²SCAN+rVV10, with PET-MAD proposing the steps. Every other method is a single point on that structure. A barrier is the distance from the Fermi level to the film's band edge, extrapolated to its outermost cations along the straight line of the electrostatic potential at its middle's atoms, whose slope is the field. In a polar (001) fluorite that line is fitted with a tail from each face, which falls to 31% a plane, so its field is the one that the middle would have without the faces' distortions. r²SCAN+rVV10's edges are those of a crystal that repeats the film's middle, on a Γ-centred mesh and without spin–orbit coupling. Each other method's edges are those, moved by its difference from r²SCAN+rVV10 in the bulk. r²SCAN+rVV10, PBEsol, LDA and RPBE, whose gaps are too small, are each self-consistent in the whole stack. The values with HSE06's edges keep r²SCAN+rVV10's potential and Fermi level in the stack. The polarisation is the Berry phase of the crystal that repeats the middle, and the displacement field adds the electrons' response to the film's field, by PBEsol's optical permittivity. A layer's offset is null where it lacks a fifth or more of the bulk's anions. A contact is a pair within 1.2 times the sum of its covalent radii, and isn't a bond where anions lie between two metals.", "known_errors": "These ideal interfaces miss our marks against measured ones, which are rough, oxidised and full of defects. Our 52 barriers with HSE06's edges are a mean of 0.6 eV (28%) off, counting three that we couldn't calculate as wholly wrong, and their changes between electrodes 0.47 eV (94%), with 71% of signs right. In GaN the Fermi level always came out too near the valence band, by up to 1.2 eV. In our own tests, HSE06 in the whole stack differed from its edges alone by a mean of 0.15 eV, and by up to 0.7 (25%). An electrode twice as thick moved two stacks' barriers by up to 0.07 eV (3%), and Quantum ESPRESSO matched VASP's PBEsol barriers to a mean of 0.01 eV (under 1%). The barriers' changes on switching also miss our mark. Eight are a mean of 0.7 eV (130%) from measured ones, which is worse than guessing no change. SrRuO₃'s screening length on BaTiO₃ is 2.1 and 3.4 times two measured ones. An electrode twice as thick moved two stacks' changes by 0.05 eV (14 and 10%). Faces of nearly the same energy can have very different barriers, and the search can miss a lower one. Between HfO₂, Hf₀.₅Zr₀.₅O₂ and ZrO₂ on one electrode, beyond the usual shift between those films, 30% of the barriers differed by over 0.25 eV (14% of their mean), and the worst by 2.5 eV, which can reverse the change on switching. So such a difference may come from the face that was found, and not from the film or electrode.", "numerical_checks": "The relaxation took 6 DFT points, and left a largest force of 0.022 eV/Å. A single point with spin ended with moments of up to 2.37 µB, on Cr, and an energy 3.479 eV a cell lower. A finer k-mesh moves PBEsol's barriers by up to 0.007 eV (0.2% of its gap), and the voltage across the film from 0.359 to 0.357 V (by 0%). Spin moves r²SCAN+rVV10's barriers by up to 0.130 eV (2.8% of its gap), and the voltage across the film from 0.418 to 0.539 V (by 29%).", "doubts": ["The electrode is strained by up to 6.0%."], "the_film's_bulk": {"lattice": "stress-free", "atoms_in_its_cell": 12, "that_cell's_r²SCAN+rVV10_edges_A": [5.245, 5.035, 5.057], "angles_deg": [90.0, 90.0, 90.0], "gaps_eV": {"r²SCAN+rVV10": 4.59, "PBEsol": 4.03, "LDA": 3.97, "RPBE": 4.14, "TASK": 5.33, "HSE06": 5.75}, "the_polar_phase's_r²SCAN+rVV10_polarisation_across_the_film_uC_per_cm2": 31.9, "its_PBEsol_optical_permittivity": 5.31}, "the_electrodes": {"crystal": "bcc Cr", "face": "Cr(111)", "r²SCAN+rVV10_bulk_a_b_c_A": [2.82, 2.82, 2.82], "principal_strains_to_fit_the_film_percent": [6.0, 3.3], "atomic_planes": 10, "atoms_in_its_first_plane": {"Cr": 3}}, "on_switching": {"about": "The downward state is the upward one inverted. Each polarity has its own lowest interfaces, so these include any change in their bonding or registry, which a real electrode may not follow. The effective screening length is ε₀ times the barrier's change over the displacement field's, and is negative where that bonding outweighs the imperfect screening.", "either_electrode": {"electron_barrier_with_the_polarisation_pointing_away_less_towards_it_eV": {"r²SCAN+rVV10": -0.42, "PBEsol": -0.36, "LDA": -0.35, "RPBE": -0.38, "the_methods_agree_in_sign": "yes", "PBEsol_on_a_finer_k-mesh": -0.36, "r²SCAN+rVV10_with_spin": -0.54}, "r²SCAN+rVV10_effective_screening_length_A": -0.047}}, "polarised_upwards": {"outcome": "It stays polar, with 119% of the bulk's polarisation across its middle.", "between_the_outermost_cation_planes_A": 14.72, "barriers_at_the_bottom_and_top_eV": {"HSE06's edges on r²SCAN+rVV10's line-up": {"for_electrons": [1.49, 1.91], "for_holes": [4.27, 3.85]}, "r²SCAN+rVV10": {"for_electrons": [1.07, 1.48], "for_holes": [3.53, 3.12]}, "PBEsol": {"for_electrons": [0.9, 1.26], "for_holes": [3.14, 2.78]}, "LDA": {"for_electrons": [0.85, 1.2], "for_holes": [3.13, 2.78]}, "RPBE": {"for_electrons": [0.94, 1.32], "for_holes": [3.21, 2.83]}, "PBEsol_on_a_finer_k-mesh": {"for_electrons": [0.89, 1.25], "for_holes": [3.14, 2.78]}, "r²SCAN+rVV10_with_spin": {"for_electrons": [0.94, 1.48], "for_holes": [3.66, 3.13]}}, "upward_field_in_the_film_MV_per_cm": {"r²SCAN+rVV10": 2.8, "PBEsol": 2.4, "LDA": 2.4, "RPBE": 2.6}, "r²SCAN+rVV10_in_the_middle": {"upward_polarisation_of_its_structure_at_no_field_uC_per_cm2": 37.9, "upward_displacement_field_uC_per_cm2": 39.3, "strain_across_the_film_percent": -0.2}, "r²SCAN+rVV10_cation_planes_from_the_bottom": {"height_A": [0.0, 2.95, 5.9, 8.84, 11.78, 14.72], "cations'_offset_above_their_layer's_anions_A": [0.18, 0.2, 0.19, 0.19, 0.2, 0.24], "that_offset_in_the_bulk_A": [0.17, 0.17, 0.17, 0.17, 0.17, 0.17], "states_at_the_Fermi_level_per_eV_and_cation": [0.08, 0.0045, 0.00025, 0.00036, 0.0054, 0.12], "nearest_phase_of_each_layer": ["polar upwards", "polar upwards", "polar upwards", "polar upwards", "polar upwards", "polar upwards, but distorted"], "cations'_mean_Bader_charge_e": [2.53, 2.67, 2.67, 2.67, 2.67, 2.43]}, "r²SCAN+rVV10_interfaces": {"bottom": {"outermost_cations_to_the_electrode's_first_plane_A": 2.38, "that_plane's_buckling_A": 0.2, "outermost_non-metals'_heights_beyond_those_cations_A": {"O": [0.52, 0.64, 1.08, 1.26]}, "contacts_from_the_film_to_the_electrode": [{"pair": "O–Cr", "per_nm2": 15.5, "shortest_and_mean_A": [1.89, 2.03]}, {"pair": "Hf–Cr", "per_nm2": 17.7, "shortest_and_mean_A": [2.83, 3.41]}, {"pair": "Zr–Cr", "per_nm2": 13.3, "shortest_and_mean_A": [2.85, 3.18]}], "Bader_charge_of_the_electrode's_nearer_half_e_per_nm2": 2.85, "outermost_non-metals'_mean_Bader_charges_e": {"O": -1.33}, "search": "PET-MAD relaxed 192 structures, and DFT tried 4. In J/m² over the chosen one they had 0.00, 0.27, 0.25, 0.17 in r²SCAN+rVV10, roughly, and 0.00, 0.17, 0.22, 0.22 on PET-MAD."}, "top": {"outermost_cations_to_the_electrode's_first_plane_A": 2.41, "that_plane's_buckling_A": 0.09, "outermost_non-metals'_heights_beyond_those_cations_A": {"O": [-0.42, 0.51, 0.63, 1.05]}, "contacts_from_the_film_to_the_electrode": [{"pair": "O–Cr", "per_nm2": 8.8, "shortest_and_mean_A": [1.84, 1.97]}, {"pair": "Hf–Cr", "per_nm2": 17.7, "shortest_and_mean_A": [2.76, 3.33]}, {"pair": "Zr–Cr", "per_nm2": 13.3, "shortest_and_mean_A": [3.0, 3.22]}], "Bader_charge_of_the_electrode's_nearer_half_e_per_nm2": 0.33, "outermost_non-metals'_mean_Bader_charges_e": {"O": -1.34}, "search": "PET-MAD relaxed 192 structures, and DFT tried 4. In J/m² over the chosen one they had 0.00, 0.11, 0.04, 0.14 in r²SCAN+rVV10, roughly, and 0.00, 0.05, 0.12, 0.17 on PET-MAD."}}, "r²SCAN+rVV10_structure": {"formula": "O48Hf12Zr12Cr30", "cell_A": [[-3.486, 6.227, 0.0], [-7.27, 0.0, 0.0], [0.065, 2.385, 26.244]], "only_these_atoms_are_printed": "those from 0.7 Å inside the outermost cations' planes to 3.7 Å outside", "atoms_x_y_z_A": "Cr -5.36 3.26 -3.20; Cr -8.70 5.45 -3.03; Cr -1.62 1.27 -2.95; Cr -3.30 3.72 -2.49; Cr -6.52 1.47 -2.35; Cr -6.35 5.07 -2.29; O -8.04 4.71 -1.26; O -0.96 1.61 -1.08; O -3.35 4.14 -0.64; O -5.72 1.18 -0.52; O -5.62 5.31 -0.34; Hf -3.62 6.12 -0.17; Zr -5.19 3.15 0.01; Zr -3.97 0.04 0.05; Hf -8.90 3.22 0.11; O -3.40 1.98 0.52; O -5.02 5.49 14.11; O -8.59 3.57 14.31; Hf -6.73 4.34 14.52; Zr -3.22 4.18 14.65; Zr -0.98 1.29 14.75; Hf -4.90 1.37 14.97; O -10.03 6.21 15.24; O -2.90 1.84 15.36; O -5.04 3.47 15.77; Cr -9.91 5.91 17.08; Cr -6.48 3.59 17.16; Cr -2.73 1.57 17.17; Cr -4.03 3.71 17.66; Cr -7.56 5.72 17.69; Cr -7.68 1.63 17.78; Cr -5.15 5.74 18.42"}}, "notes_on_the_results": {"doubts": ["In this stack, spin moves r²SCAN+rVV10's barriers by up to 0.130 eV (2.8% of its gap), and the voltage across the film from 0.418 to 0.539 V (by 29%)."]}, "run_times": ["r²SCAN+rVV10 relaxation of the film's bulk crystal in VASP (12 atoms): 830 s on 32 vCPUs (AMD EPYC).", "r²SCAN+rVV10, PBEsol, LDA, RPBE, TASK band edges of the film's bulk crystal in VASP (12 atoms): 117 s on 32 vCPUs (AMD EPYC).", "HSE06 band edges of the film's bulk crystal in VASP (12 atoms): 3,415 s on 32 vCPUs (AMD EPYC).", "r²SCAN+rVV10 Berry phases and PBEsol optical permittivity of the film's bulk crystal in VASP (12 atoms): 938 s on 32 vCPUs (AMD EPYC).", "r²SCAN+rVV10 relaxation of an electrode's bulk crystal in VASP (2 atoms): 142 s on 16 vCPUs (AMD EPYC).", "search for an interface's structure with the learned potential PET-MAD, 2 runs (66 atoms): 342 to 359 s each on 32 vCPUs (AMD EPYC, Intel Xeon).", "first relaxation of a capacitor with the learned potential PET-MAD, 8 runs (78 to 102 atoms): 11 to 19 s each on 8 vCPUs (AMD EPYC, Intel Xeon).", "r²SCAN+rVV10 relaxation of a capacitor in VASP, with steps from PET-MAD, 8 runs (78 to 102 atoms): 1,367 to 3,162 s each on 32 vCPUs (AMD EPYC, Intel Xeon).", "r²SCAN+rVV10 single point of a capacitor in VASP, with Bader charges by critic2 (102 atoms): 1,230 s on 32 vCPUs (AMD EPYC).", "PBEsol, LDA, RPBE single points of a capacitor in VASP (102 atoms): 1,308 s on 32 vCPUs (Intel Xeon).", "PBEsol single point of a capacitor in VASP (102 atoms): 1,107 s on 32 vCPUs (Intel Xeon).", "r²SCAN+rVV10 single point of a capacitor with spin in VASP (102 atoms): 3,328 s on 32 vCPUs (AMD EPYC).", "single points of a capacitor in VASP, with no result: 1,449 s on 32 vCPUs (AMD EPYC).", "r²SCAN+rVV10 band edges and Berry phase of a crystal that repeats the film's middle in VASP (12 atoms): 85 s on 32 vCPUs (AMD EPYC)."]}